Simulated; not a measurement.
{"formula": "Hf2NbZn2", "space_group": "C2/m", "property": "optical response and colour of a metal", "method": {"name": "r²SCAN", "program": "dft", "known_error": "In our tests on 21 metals, its reflectance near 633 nm missed the measured one by 4 percentage points in the median, but by 19 to 28 in copper, TiN and AuAl₂, and in an earlier test by 38 in VN."}, "notes": ["The spectrum is that of independent particles, without local fields or spin–orbit coupling. The free electrons' damping isn't calculated, but taken as 0.1 eV. The transitions between bands are smeared by 0.1 eV, and their lifetimes, which would smooth peaks and dips, are left out.", "A reflectance is a flat surface's at normal incidence, and the colour is that of its mirror reflection in daylight. They and ε are means over polarisations. The film is free-standing and has that mean ε, and the sunlight is AM1.5G. The sphere is far smaller than the wavelength, and a value for a range is a mean over photon energy.", "The lowest plasmon is taken as the first energy at which ε₁ rises through zero with an ε₂ under 2, or under 5 if that zero is sharp. The strongest peak of energy loss can lie far higher. Over 8 eV ε₁ often grazes zero, so the plasmon can be many eV wide, and another zero could have counted. Its energy hasn't been tested against measurement."], "caution": "The crystal's structure or ground state is in some doubt; see the notes after the results.", "structure": {"cell": {"a": 13.527, "b": 4.488, "c": 3.042, "beta": 102.96}, "sites": [["Hf", "4i", 0.3891, 0, 0.1849], ["Nb", "2a", 0, 0, 0], ["Zn", "4i", 0.1973, 0, 0.4661]], "relaxed_in": "r²SCAN", "starting_structure": "a calculated one from the Alexandria database"}, "values": {"unscreened_plasma_energy_of_free_electrons_eV": 3.39, "least_unscreened_plasma_energy_over_polarisations_eV": 2.77, "polarisation_of_plasmon_and_onset": "in the direction in which the crystal conducts best", "lowest_plasmon_eV": 17.39, "interband_onset_eV": null, "reflectance_percent": {"450 nm": 50, "550 nm": 53, "633 nm": 57, "650 nm": 57}, "permittivity_at_633_nm": {"ε1": -1.2, "ε2": 23}, "interband_ε2": {"0.5 eV": 88, "0.75 eV": 71, "1 eV": 47, "1.25 eV": 28, "1.5 eV": 24, "2 eV": 22, "3 eV": 16, "5 eV": 9.3}, "plasmonic_quality_−ε1/ε2_at_633_nm": 0.05, "colour_CIELAB": {"L*": 78, "a*": 1, "b*": 3, "C*": 3}, "sunlight_absorbed_by_an_opaque_piece_percent": 40, "daylight_through_a_10_nm_film_percent": 22, "width_of_hyperbolic_range_eV": 0.0, "absorption_of_a_small_sphere_in_water_um2_per_um3": {"400 to 700 nm": 14, "700 to 1350 nm": 5.0}, "mean_interband_ε2_from_800_to_2500_nm": 49}, "ground_state": {"method": "r²SCAN", "program": "dft", "energy_above_hull_meV_per_atom": 103, "magnetic_order": "none"}, "notes_on_the_results": {"notes": ["The free electrons' plasma energy is 3.39 eV (3.8 along b, 3.5 nearly perpendicular to the ab plane and 2.8 at 4° from a). The plasmon is given for light polarised in the direction in which the crystal conducts best. That polarisation's ε₁ first rises through zero at 1.40 eV, but with an ε₂ of 26 that is too damped to count as a plasmon. The lowest zero that is sharp, or has little loss, is the plasmon at 17.39 eV.", "For light polarised in the direction in which the crystal conducts best, the ε₂ of the transitions between bands is already over 1 at 0.3 eV, the lowest energy that is looked at, so no onset is given. A clear window, in which it stays under 1 just above the plasmon, is looked for only where the plasmon lies under 5 eV.", "At 633 nm, by axis, ε is −4.2 + 17i perpendicular to the ab plane, −0.79 + 23i along a and 1.5 + 29i along b. Depending on the polarisation, the reflectance runs from 54 to 59%, a contrast of 5 points.", "The absorption of a small sphere of it in water has no strong, clear peak between 0.5 and 5 eV, but rises to 54 μm² per μm³ by 5 eV. The sphere's plasmon needs ε₁ near −3.5 and a small ε₂.", "From 2.18 eV to 3.13 eV, ε₁ is negative for one polarisation and positive for another, and that is the widest of several such stretches. But to count as hyperbolic it has to be larger in size than ε₂ in both, and no such range is 0.05 eV wide. Within that stretch it comes nearest at 2.84 eV, where ε is −2.8 + 17i along b and 2.7 + 18i at 34° from a.", "The remaining notes are on the crystal's structure and ground state.", "Started from a learned potential's guess instead, DFT relaxes the crystal into another form, with space group Cmmm and 18.18 Å³ per atom, which is 38 meV per atom lower, and which the energy above the hull doesn't count."]}, "run_times": {"this_property": ["r²SCAN single point with independent-particle optics (5 atoms, 720 k-points, 360-point k-mesh for the optics, 88 bands, k·p interpolation between the k-points): 2.1 min on 4 vCPUs (Intel Xeon)."]}}